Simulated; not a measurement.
{"formula": "Na2HfGeTe4", "space_group": "P2/m", "property": "relaxed structure and formation energy", "method": {"name": "r²SCAN+rVV10", "program": "dft"}, "notes": ["A learned potential took the relaxation's first steps, and DFT finished it. No distortion of lower symmetry was looked for, except any that an order of spins or orbitals brings, so the crystal may be unstable against one.", "The values with spin–orbit coupling rest on a further run, with no atom moved. All the others leave it out.", "The hull is built from a list of measured and predicted phases of these elements, in the same method. Most of those were relaxed by a learned potential and then loosely by DFT, which in a few left the potential's cell as it was.", "In our tests the cohesive energies of 22 transition metals missed by 0.4 eV per atom on average, and a compound carries its elements' errors in proportion.", "A label such as Na1 counts that element's sites, in the structure's order.", "The formation energy is relative to bcc Na, hcp Hf, diamond Ge and trigonal Te.", "Our list of phases has no other structure of this formula, so none was compared."], "caution": "Some of these results are doubtful; see the notes after them.", "structure": {"cell": {"a": 7.395, "b": 4.206, "c": 7.691, "beta": 107.63}, "sites": [["Na", "1a", 0, 0, 0], ["Na", "1e", 0.5, 0.5, 0], ["Hf", "1f", 0, 0.5, 0.5], ["Ge", "1g", 0.5, 0, 0.5], ["Te", "2m", 0.2357, 0, 0.7187], ["Te", "2n", 0.2512, 0.5, 0.2791]], "relaxed_in": "r²SCAN+rVV10", "before_relaxation": {"source": "a calculated one from the Alexandria database", "space_group": "P2/m", "cell": {"a": 7.466, "b": 4.244, "c": 7.813, "beta": 107.44}, "sites": [["Na", "1a", 0, 0, 0], ["Na", "1e", 0.5, 0.5, 0], ["Hf", "1f", 0, 0.5, 0.5], ["Ge", "1g", 0.5, 0, 0.5], ["Te", "2m", 0.2336, 0, 0.7153], ["Te", "2n", 0.2511, 0.5, 0.2819]]}}, "values": {"formation_energy_eV_per_atom": -0.818, "energy_above_hull_meV_per_atom": 22, "cohesive_energy_eV_per_atom": 3.7, "band_gap_eV": 0.39, "gap_is_direct": false, "least_direct_gap_eV": 0.54, "density_g_per_cm3": 5.88, "volume_Å3_per_atom": 28.5, "magnetic_order": "none", "formation_energy_with_spin_orbit_eV_per_atom": -0.811, "band_gap_with_spin_orbit_eV": 0.38, "least_direct_gap_with_spin_orbit_eV": 0.48, "dimensions_of_bonding": 3, "is_polar": false, "nearest_neighbours_Å": {"Hf–Te": 2.87, "Ge–Te": 2.94, "Na–Te": 3.16}, "neighbours": {"Na1": "6 Te (2 at 3.16 and 4 at 3.17 Å) [NaTe₆ octahedron, angles 82 to 98°]", "Na2": "6 Te at 3.22 Å [NaTe₆ octahedron, angles 82 to 98°]", "Hf": "6 Te (2 at 2.87 and 4 at 2.92 Å) [HfTe₆ octahedron]", "Ge": "6 Te (2 at 2.94 and 4 at 2.97 Å) [GeTe₆ octahedron, angles 86 to 94°]", "Te1": "2 Hf at 2.92 Å, 1 Ge at 2.94 Å and 3 Na (1 at 3.16 and 2 at 3.22 Å)", "Te2": "1 Hf at 2.87 Å, 2 Ge at 2.97 Å and 3 Na (2 at 3.17 and 1 at 3.22 Å)"}, "lowest_mixture_of_other_formulas": [{"formula": "Na4Ge2Te5", "space_group": "P-1", "share_of_atoms": 0.458, "formation_energy_eV_per_atom": -0.702, "structure_is_from": "the Materials Project"}, {"formula": "HfTe2", "space_group": "P-3m1", "share_of_atoms": 0.25, "formation_energy_eV_per_atom": -0.981, "structure_is_from": "the Materials Project"}, {"formula": "Na2HfTe3", "space_group": "C2/m", "share_of_atoms": 0.25, "formation_energy_eV_per_atom": -1.092, "structure_is_from": "Alexandria"}, {"formula": "Ge", "share_of_atoms": 0.042}], "energy_above_that_mixture_meV_per_atom": 22}, "notes_on_the_results": {"notes": ["With a gap as narrow as this crystal's, r²SCAN+rVV10 can put the wrong valley lowest, as it does in Ge.", "Through its 6 Te, Na1 shares edges with 6 Na, 4 Hf and 2 Ge, and corners with 6 Ge. Through its 6 Te, Na2 shares edges with 6 Na, 2 Hf and 4 Ge, and corners with 6 Hf. Through its 6 Te, Hf shares edges with 6 Na, 2 Hf and 4 Ge, and corners with 6 Na. Through its 6 Te, Ge shares edges with 6 Na, 4 Hf and 2 Ge, and corners with 6 Na.", "No moments survive from a start with parallel spins.", "The band gap is indirect, from the zone-boundary point k = (0, 0.5, 0) to the zone-boundary point k = (0.5, 0, −0.5). The least direct gap lies at the zone-boundary point k = (0.5, 0, −0.5). Here k is in the reciprocal axes of the conventional cell.", "In r²SCAN+rVV10, a gap as narrow as this crystal's is often half the real one, or less."], "on_the_method": {"known_error": "On compounds with a large volume per atom in our tests, it missed measured formation enthalpies by 0.06 eV per atom and volumes by 1.7% on average. Its competing phases and elements may have used any of our builds. Put on one zero, their energies agreed within 0.13 meV per atom in nine of ten, but about one magnetic run in fifty ended in another state."}}, "run_times": {"relaxation_and_ground_state": ["The learned potential PET-MAD, first guess at the structure, which DFT may not use (8 atoms): 12 s on 4 vCPUs (AMD EPYC).", "r²SCAN+rVV10 single point, 3 runs (8 atoms): from 6 s (54 k-points) to 18 s (168 k-points) on 4 vCPUs, summing to 42 s.", "r²SCAN+rVV10 single point (8 atoms, 256 k-points): 9 s on 16 vCPUs (Intel Xeon).", "r²SCAN+rVV10 relaxation (8 atoms, 80 k-points, 6 steps): 9 s on 16 vCPUs (Intel Xeon).", "r²SCAN+rVV10 single point with band energies, 2 runs (8 atoms, 96 k-points): 14 s (bands at 57 k-points) and 17 s (bands at 181 k-points) on 16 vCPUs (Intel Xeon).", "r²SCAN+rVV10 single point with band energies (8 atoms, 96 k-points, bands at 19 k-points): 11 s on 4 vCPUs (AMD EPYC).", "r²SCAN+rVV10+SOC single point with band energies (8 atoms, 54 k-points, bands at 10 k-points): 17 s on 16 vCPUs (Intel Xeon).", "Together these used 22 vCPU-minutes."]}}